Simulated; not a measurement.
{"formula": "Ca2IrGe2", "space_group": "P4/mbm", "property": "Mössbauer parameters", "of": {"nucleus": "193Ir"}, "method": {"name": "r²SCAN", "program": "dft", "known_error": "These runs use's own PAW data, which differ from the ground state's."}, "notes": ["Spin–orbit coupling is left out, which can move the gradients at and beside Ir. In our tests it moved some heavy elements' by next to nothing, and Bi's in Bi₂Se₃ by over half."], "caution": "The crystal's structure or ground state is in some doubt; see the notes after the results.", "structure": {"cell": {"a": 6.649, "c": 4.587}, "sites": [["Ca", "4g", 0.1773, 0.6773, 0], ["Ir", "2b", 0, 0, 0.5], ["Ge", "4h", 0.3645, 0.8645, 0.5]], "relaxed_in": "r²SCAN", "starting_structure": "a calculated one from the Alexandria database"}, "values": {"sites": {"Ir": {"isomer_shift_mm_per_s": -0.24, "quadrupole_splitting_mm_per_s": 4.7, "Vzz_1e21_V_per_m2": 30.5, "asymmetry": 0, "Vzz_axis": "along c"}}}, "ground_state": {"method": "r²SCAN", "program": "dft", "energy_above_hull_meV_per_atom": 55, "magnetic_order": "none"}, "notes_on_the_results": {"notes": ["The parameters are for atoms at rest. Velocities are for the γ ray of 73 keV. The splitting has the sign of eQVzz, for the ground level's tabulated quadrupole moment Q of +751 mb (Stone, IAEA, INDC(NDS)-0833, 2021).", "By Löwdin's projections in the DFT code, Ir's d orbitals hold 8.11 electrons, and dxy + dx²−y² − (dxz + dyz)/2 − dz² is −0.27, with z along the axis of Vzz. These counts move charge from anions to cations, so they compare only between sites with like neighbours, and to about 0.03 electron. A positive imbalance makes Vzz more positive, but uneven p orbitals, which aren't counted, often outweigh it.", "The isomer shift is against Ir metal, from the density at the nucleus by a straight line that is fitted to the measured shifts of 7 sites. So few sites make the known error itself unsure, and five of them are complex ions, which we calculated in salts of our own choice.", "The remaining notes are on the crystal's structure and ground state.", "The crystal lies 55 meV per atom above another structure of this formula, one from OQMD in space group C2/m."]}, "run_times": {"this_property": ["r²SCAN single point with electric field gradients (10 atoms, 1,944 k-points): 2.0 min on 4 vCPUs (Intel Xeon).", "r²SCAN single point with electric field gradients on a coarser k-mesh as a check (10 atoms, 882 k-points): 72 s on 4 vCPUs (Intel Xeon).", "r²SCAN single point (10 atoms, 432 k-points): 32 s on 4 vCPUs (Intel Xeon).", "Together these used 15 vCPU-minutes."]}}